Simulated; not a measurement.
{"formula": "NiV2O6", "space_group": "P-31m", "property": "orbital make-up of the electronic states", "method": {"name": "r²SCAN+U (U = 2.4 eV on Ni and 1 eV on V), with Löwdin's projections of the states", "program": "our DFT code", "known_error": "In our tests on eleven compounds of Cr to Ni, VASP's U, which acts on other orbitals than our DFT code's, gave the d states 1 to 9 points more of the valence edge, in one made the lowest empty state another band's, and moved the d states' centre up by up to 0.4 eV and the anion's p down by up to 0.6 in the five where those were compared, while another choice of orbitals often changes a share by 10 to 60% of itself."}, "notes": ["Our DFT code projects the states on free atoms' orbitals, made orthogonal by Löwdin's method, and our own script averages over energy, so counts and shares are approximate.", "A shell's centre is the mean energy of the middle 80% of its filled states, over all its element's atoms, and its marks are the means around their 10% and 90% points. Its count includes its share of the bonds, so a formally empty shell has one too.", "What a shell has below the lowest energy that is counted, as in the 2s bands of N, O and F, is left out, so its count can be short.", "Energies are from the valence-band top, and states are counted down to −12 eV. A shell may have gaps between its marks, so its centre is a mean and needn't be a level. Weight in a distant band can pull a mark far out, and the centre too.", "The U lowers the filled states of the shell that it acts on and raises the empty ones, so these figures depend on its size.", "The shares of the highest filled and the lowest empty state are means over any states that are degenerate with them. Those within 0.3 eV can differ, since a flatter band nearby can outweigh that state.", "The rest of the states lies in shells that aren't named, such as most elements' outer s, or in no orbital, as between the atoms. Most metals' empty p shells aren't projected on, so their neighbours' counts and shares take in part of that weight.", "The remaining notes are on the crystal's structure and ground state.", "In our tests on oxides of divalent Mn or Ni, the gap in r²SCAN with a U was mostly too narrow, by up to 1.8 eV.", "r²SCAN+U can choose the wrong magnetic order, or give one to a crystal that really has none."], "caution": "The crystal's structure or ground state is in some doubt; see the notes after the results.", "structure": {"cell": {"a": 4.826, "c": 4.372}, "sites": [["Ni", "1a", 0, 0, 0], ["V", "2d", "1/3", "2/3", 0.5], ["O", "6k", 0.3536, 0, 0.2678]], "relaxed_in": "r²SCAN+U (U = 2.4 eV on Ni and 1 eV on V)", "starting_structure": "a calculated one from the Open Quantum Materials Database"}, "values": {"filled_shells": {"Ni 3d": {"electrons_per_atom": 8.1, "centre_eV": -2.59, "lower_mark_eV": -5.2, "upper_mark_eV": -0.9}, "V 3d": {"electrons_per_atom": 2.8, "centre_eV": -3.84, "lower_mark_eV": -5.5, "upper_mark_eV": -1.3}, "O 2p": {"electrons_per_atom": 4.8, "centre_eV": -2.88, "lower_mark_eV": -5.3, "upper_mark_eV": -0.6}}, "shares_within_0.3_eV_of_the_valence_band_top_percent": {"O 2p": 81, "Ni 3d": 14, "V 3d": 4, "the rest": 1}, "shares_within_0.3_eV_of_the_conduction_band_bottom_percent": {"V 3d": 79, "O 2p": 16, "Ni 3d": 3, "the rest": 2}, "shares_of_the_highest_filled_state_percent": {"O 2p": 81, "Ni 3d": 17, "V 3d": 1, "the rest": 1}, "shares_of_the_lowest_empty_state_percent": {"V 3d": 81, "O 2p": 12, "Ni 3d": 5, "the rest": 1}}, "ground_state": {"method": "r²SCAN+U", "program": "our DFT code", "energy_above_hull_meV_per_atom": 90, "magnetic_order": "antiferromagnetic"}, "notes_on_the_results": {"notes": ["The remaining notes are on the crystal's structure and ground state.", "Another structure of this formula, a measured one (COD 2002496) in space group P-1, lies 90 meV per atom below the crystal."]}, "run_times": {"this_property": ["Our DFT code, r²SCAN+U single point with density of states (18 atoms, 108 k-points, 1,183-point k-mesh for the density of states, spin-polarised): 18 s on 16 vCPUs (AMD EPYC)."]}}